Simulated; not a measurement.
{"formula": "RhIr3Al4", "space_group": "I4/mmm", "property": "Mössbauer parameters", "of": {"nucleus": "193Ir"}, "method": {"name": "r²SCAN", "program": "dft", "known_error": "These runs use's own PAW data, which differ from the ground state's."}, "notes": ["Spin–orbit coupling is left out, which can move the gradients at and beside Ir. In our tests it moved some heavy elements' by next to nothing, and Bi's in Bi₂Se₃ by over half."], "values": {"sites": {"Ir1": {"isomer_shift_mm_per_s": -0.38, "quadrupole_splitting_mm_per_s": 0.02, "Vzz_1e21_V_per_m2": 0.12, "asymmetry": 0, "Vzz_axis": "along c"}, "Ir2": {"isomer_shift_mm_per_s": -0.52, "quadrupole_splitting_mm_per_s": -0.26, "Vzz_1e21_V_per_m2": -1.67, "asymmetry": 0, "Vzz_axis": "along c"}}, "mean_isomer_shift_mm_per_s": -0.47}, "structure": {"cell": {"a": 4.23, "c": 11.949}, "sites": [["Rh", "2a", 0, 0, 0], ["Ir", "2b", 0, 0, 0.5], ["Ir", "4e", 0, 0, 0.2501], ["Al", "8g", 0, 0.5, 0.1242]], "relaxed_in": "r²SCAN", "starting_structure": "a calculated one from the Alexandria database"}, "ground_state": {"method": "r²SCAN", "program": "dft", "energy_above_hull_meV_per_atom": 2, "magnetic_order": "none"}, "notes_on_the_results": {"notes": ["The parameters are for atoms at rest. Velocities are for the γ ray of 73 keV. The splitting has the sign of eQVzz, for the ground level's tabulated quadrupole moment Q of +751 mb (Stone, IAEA, INDC(NDS)-0833, 2021). A site's number counts its element's sites in the structure's order.", "By Löwdin's projections in the DFT code, Ir1's d orbitals hold 8.23 electrons, and dxy + dx²−y² − (dxz + dyz)/2 − dz² is +0.03, with z along the axis of Vzz; Ir2's d orbitals hold 8.19 electrons, and dxy + dx²−y² − (dxz + dyz)/2 − dz² is −0.02, with z along the axis of Vzz. These counts move charge from anions to cations, so they compare only between sites with like neighbours, and to about 0.03 electron. A positive imbalance makes Vzz more positive, but uneven p orbitals, which aren't counted, often outweigh it.", "The isomer shift is against Ir metal, from the density at the nucleus by a straight line that is fitted to the measured shifts of 7 sites. So few sites make the known error itself unsure, and five of them are complex ions, which we calculated in salts of our own choice."]}, "run_times": {"this_property": ["r²SCAN single point with electric field gradients (8 atoms, 4,000 k-points): 84 s on 4 vCPUs (Intel Xeon).", "r²SCAN single point with electric field gradients on a coarser k-mesh as a check (8 atoms, 1,728 k-points): 20 s on 4 vCPUs (Intel Xeon).", "r²SCAN single point (8 atoms, 864 k-points): 14 s on 4 vCPUs (AMD EPYC).", "Together these used 7.9 vCPU-minutes."]}}